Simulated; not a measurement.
{"property": "hyperfine couplings of a paramagnetic defect, as ESR and ENDOR would see them", "host": "germanium", "formula": "Ge", "defect": "an interstitial Co", "symbol": "Co_i", "charge": 1, "spin_S": "1", "method": "Every coupling is calculated by DFT, and not measured, in the plane-wave PAW program VASP 6.6.1 (a patched build), with the tensors as in Szász, Hornos, Marsman and Gali (Phys. Rev. B 88, 075202). Each is under its method's name: the screened hybrid HSE06; DD-PBE0, an unscreened hybrid with a share of 1/ε∞ = 0.065 of exact exchange (with ε∞ from HSE06 in our DFT code); the meta-GGA r²SCAN; or the GGA PBEsol. With less exact exchange a trapped carrier tends to spread further. The cell has 216 sites, on the measured lattice (at 298 K, doi:10.1107/S0021889875010965), with one mean-value k-point, a cutoff of 400 eV and the PAW files Co_pv and Ge_GW. The starting structure and the spin came from an earlier search over sites, shapes and spins, in r²SCAN and HSE06 in our DFT code. HSE06 relaxed it at that spin, aiming at forces under 0.05 eV/Å. Each method was then made self-consistent at that one structure and spin, from HSE06's orbitals. To show the one k-point's error, which is probably smaller in the hybrids, PBEsol was also run on a 2×2×2 Monkhorst–Pack mesh. The contact term includes VASP's perturbative term for the core's polarisation at Co, which VASP finds with a GGA's potential in every method. It leaves out the frozen core's polarisation at Ge. No quadrupole coupling is given for Ge, as the field gradient there depends too much on the PAW file or on spin–orbit coupling. No zero-field splitting is given, since this method can't give one for spins on heavier atoms or on separate anions. The calculation is scalar-relativistic, with no spin–orbit coupling, and so has no g shift and no orbital term. It has no vibrations either. Nuclear spins, moments and abundances are from EasySpin's table, after Stone (IAEA INDC(NDS)-0658 and 0650).", "lab_check": "For transition-metal guests' own nuclei, the method missed its check against 28 measured couplings: HSE06's median error in a coupling's size was 39%, with 8 within 30%. DD-PBE0's was 39%, r²SCAN's 51% and PBEsol's 48%. Even the 16 d³ and d⁵ ions of V to Fe, which have little orbital moment, were all too small in size in HSE06, by 30 to 57%. The 5 d⁷ and d⁸ ions of Co, Ni and Cu, whose orbital term is left out, were all too large, by 15 to 216%. For nuclei other than transition-metal guests' own, the method passed its check against 73 measured couplings of 45 centres: HSE06's median error in a coupling's size was 7%, with 65 within 30%. DD-PBE0's was 7%, r²SCAN's 10% and PBEsol's 19%. HSE06's median error in 16 measured quadrupole couplings' sizes was 8%, and 58 of 71 centres had the point group of their source's model. Signs weren't checked, and many of the measured values were read from abstracts or from others' tables. Another 8 measured centres have no finished calculation.", "known_error": "In tests in HSE06 on a few centres, the largest coupling of the atom with the most spin changed by up to 7% in a cell twice as large (5 centres, in SiC, AlN, Si₃N₄ and HfO₂), by up to 3% with a higher cutoff and finer grids (9 centres), and by under 1% when relaxed further (10). In the first two of those tests, weaker couplings changed by up to 11% and 6%. All of those were at the Γ point. For five more centres in smaller cells of InGaZnO₄, In₂O₃ and ZnO, three of them at a mean-value point, the higher cutoff and finer grids changed none by over 4%. In narrower gaps the spin reaches further, and the errors are larger: for Se⁺ in Si, in PBEsol, 512 sites on a mesh changed the nearest Si's coupling by about 20%, and a weaker one by over a factor of two. Each PAW file was tested on a few small radicals or free ions, against all-electron X2C in PySCF in the same functional, with the coupling's operator by our own code. Each isotope below has VASP's error in a for the worst test with s-like spin, and for the worst with pure p or d spin, whose a comes from polarisation alone, where there was such a test. Those errors are percentages of the all-electron HSE06 value, and a positive one lies on the side away from zero. With p or d spin, much of r²SCAN's and PBEsol's difference from HSE06 in a is this error in the core's treatment, so b and the atoms' spins compare the functionals more fairly. The field gradients weren't tested in that way. Quadrupole couplings of B, Zn, Ga, Ge and In may be somewhat off. Searching 47 defects again, with three times the random moves, found a state that was over 0.1 eV lower at 5 of their 154 stable charges (3%), all in oxides.", "definitions": "Couplings are for H = S·A·I, with the state's whole spin S, and include the sign of the isotope's magnetic moment. The isotropic part a is the contact term. The axial part b is half of the dipolar principal value of largest size, so an axial tensor has a + 2b along its axis and a − b across it. At g = 2, 28.0 MHz splits a line by 1 mT. Vzz is the electric field gradient's principal value of largest size, and η is |Vxx − Vyy|/|Vzz|. In the methods other than HSE06, b and Vzz are from the principal values whose axes lie nearest to HSE06's. An atom's spin is the net spin, in electrons, of all the space that is nearer to it than to any other atom, so a vacancy's is shared among its neighbours. The parts by angular momentum are those within its PAW sphere, which misses much of a diffuse orbital and can take in some of a neighbour's. Places are in Å from the defect's middle. They and the axes are in the Cartesian frame of the primitive cell below. A small v is a vacancy.", "notes": ["Spin lies in the d shell of Co. Except in high-spin d⁵ and octahedral d³, the missing orbital term can change its couplings by up to a factor of three, or even their sign."], "structure_in_HSE06": {"in_words": "One Co lies between the sites, with 10 Ge at 2.52 to 2.85 Å.", "atoms_as_element_x_y_z_spin": ["Co 0.00 0.00 0.00 1.89", "Ge 1.46 1.46 -1.46 0.02", "Ge -1.47 -1.47 -1.45 0.02", "Ge -1.47 1.45 1.47 0.02", "Ge 1.45 -1.47 1.47 0.02", "Ge 2.84 -0.01 0.01 -0.01", "Ge -0.01 2.84 0.01 -0.01", "Ge -0.01 -0.01 -2.84 -0.01", "Ge -0.01 -0.01 2.85 -0.01", "Ge -0.01 -2.85 0.01 -0.01", "Ge -2.85 -0.01 0.01 -0.01"]}, "spin_on_all_atoms_by_element": {"HSE06": {"Co": 1.89, "Ge": 0.11}, "DD-PBE0": {"Co": 1.7, "Ge": 0.3}, "r²SCAN": {"Co": 1.79, "Ge": 0.21}, "PBEsol": {"Co": 1.49, "Ge": 0.51}, "PBEsol on the mesh": {"Co": 1.49, "Ge": 0.51}}, "isotopes": {"⁵⁹Co": {"I": "7/2", "γ/2π_MHz/T": 10.077, "Q_barn": 0.42, "natural_abundance_percent": 100.0, "tests_on_radicals": {"with pure d spin": {"all_electron_a_in_HSE06_MHz": -307, "VASP's_error_percent": {"HSE06": 6, "r²SCAN": 34, "PBEsol": 7}}}}, "⁷³Ge": {"I": "9/2", "γ/2π_MHz/T": -1.49, "Q_barn": -0.19, "natural_abundance_percent": 7.73, "tests_on_radicals": {"with s-like spin": {"all_electron_a_in_HSE06_MHz": -209, "VASP's_error_percent": {"HSE06": 1, "r²SCAN": -2, "PBEsol": 1}}, "with pure p spin": {"all_electron_a_in_HSE06_MHz": -60.2, "VASP's_error_percent": {"HSE06": -3, "r²SCAN": -14, "PBEsol": 0}}, "VASP's_error_in_b_in_HSE06_percent": 1}}}, "about_the_shells": "No symmetry was imposed on the runs. The approximate point group has those of the crystal's operations that keep the nearby atoms within 0.07 Å (0.2 Å in a flexible network, if its bonds match), and the main spins and their couplings within 15%, in HSE06 or on a mesh if one was run. Spins and tensors are averaged over it, since the supercell and its k-point often have less symmetry than the defect. Where they split like nuclei by more than that, the group found is too low. A shell is the nuclei of one element that lie about as far from the defect's middle and whose principal values match within about 5% of the largest, by symmetry or by chance. Its values are their mean, and its place, neighbours and axis are those of one of them. Only the defect's own atoms, those with the most spin and the most strongly coupled are given, and none that lies nearly as close to the defect's image in the next cell. The values are for one frozen structure, whose spin can be gathered on fewer atoms than ESR finds. A real centre that hops or tunnels between like distortions shows their average, and one on another of the host's sites may differ.", "approximate_point_group": "Td", "shells": [{"nucleus": "⁵⁹Co", "count": 1, "role": "the defect's own and the one with the most spin in HSE06", "place_Å": "0.00 0.00 0.00", "neighbours": "10 Ge at 2.52 to 2.85 Å", "spin_on_each_atom": {"HSE06": 1.886, "DD-PBE0": 1.7, "r²SCAN": 1.786, "PBEsol": 1.49, "PBEsol on the mesh": 1.49}, "spin_in_its_sphere_in_HSE06": {"s": 0.012, "p": 0.01, "d": 1.858}, "isotropic_a_MHz": {"HSE06": -117, "DD-PBE0": -99.7, "r²SCAN": -73.9, "PBEsol": -89.8, "PBEsol on the mesh": -90.0}, "core's_part_of_a_in_HSE06_MHz": -236, "axial_b_MHz": {"HSE06": 0.0, "DD-PBE0": 0.0, "r²SCAN": 0.0, "PBEsol": 0.0, "PBEsol on the mesh": 0.0}, "principal_values_in_HSE06_MHz": [-117, -117, -117], "quadrupole_coupling_eQVzz/h_MHz": {"HSE06": 0.0, "DD-PBE0": 0.0, "r²SCAN": 0.0, "PBEsol": 0.0, "PBEsol on the mesh": 0.0}}, {"nucleus": "⁷³Ge", "count": 6, "place_Å": "-0.01 -0.01 2.85", "from_the_nearest_atom_with_the_most_spin_Å": 2.85, "neighbours": "4 Ge at 2.45 to 2.49 Å and 1 Co at 2.85 Å", "spin_on_each_atom": {"HSE06": -0.01, "DD-PBE0": -0.003, "r²SCAN": -0.009, "PBEsol": 0.002, "PBEsol on the mesh": 0.002}, "spin_in_its_sphere_in_HSE06": {"s": 0.002, "p": -0.008, "d": 0.002}, "isotropic_a_MHz": {"HSE06": -4.92, "DD-PBE0": -5.41, "r²SCAN": -5.07, "PBEsol": -5.07, "PBEsol on the mesh": -5.06}, "axial_b_MHz": {"HSE06": 0.11, "DD-PBE0": 0.21, "r²SCAN": 0.17, "PBEsol": 0.31, "PBEsol on the mesh": 0.31}, "principal_values_in_HSE06_MHz": [-5.11, -4.94, -4.7], "axis_of_b_in_HSE06": "0.71 -0.71 0.00"}, {"nucleus": "⁷³Ge", "count": 4, "place_Å": "1.45 -1.47 1.47", "from_the_nearest_atom_with_the_most_spin_Å": 2.53, "neighbours": "4 Ge at 2.45 to 2.49 Å and 1 Co at 2.53 Å", "spin_on_each_atom": {"HSE06": 0.018, "DD-PBE0": 0.026, "r²SCAN": 0.026, "PBEsol": 0.028, "PBEsol on the mesh": 0.028}, "spin_in_its_sphere_in_HSE06": {"s": 0.001, "p": 0.014, "d": -0.003}, "isotropic_a_MHz": {"HSE06": -2.09, "DD-PBE0": -1.49, "r²SCAN": -2.74, "PBEsol": -1.17, "PBEsol on the mesh": -1.17}, "axial_b_MHz": {"HSE06": 0.4, "DD-PBE0": 0.6, "r²SCAN": 0.62, "PBEsol": 0.7, "PBEsol on the mesh": 0.7}, "principal_values_in_HSE06_MHz": [-2.49, -2.49, -1.28], "axis_of_b_in_HSE06": "0.58 -0.58 0.58"}, {"nucleus": "⁷³Ge", "count": 12, "place_Å": "1.41 4.24 1.43", "from_the_nearest_atom_with_the_most_spin_Å": 4.69, "neighbours": "4 Ge at 2.45 Å", "spin_on_each_atom": {"HSE06": 0.005, "DD-PBE0": 0.009, "r²SCAN": 0.008, "PBEsol": 0.011, "PBEsol on the mesh": 0.011}, "spin_in_its_sphere_in_HSE06": {"s": 0.001, "p": 0.003}, "isotropic_a_MHz": {"HSE06": -1.86, "DD-PBE0": -1.99, "r²SCAN": -2.09, "PBEsol": -1.89, "PBEsol on the mesh": -1.89}, "axial_b_MHz": {"HSE06": -0.16, "DD-PBE0": -0.27, "r²SCAN": -0.24, "PBEsol": -0.33, "PBEsol on the mesh": -0.33}, "principal_values_in_HSE06_MHz": [-2.19, -1.7, -1.68], "axis_of_b_in_HSE06": "0.59 0.55 0.59"}, {"nucleus": "⁷³Ge", "count": 4, "place_Å": "-2.88 -2.88 -2.86", "from_the_nearest_atom_with_the_most_spin_Å": 4.98, "neighbours": "4 Ge at 2.44 to 2.45 Å", "spin_on_each_atom": {"HSE06": -0.002, "DD-PBE0": -0.001, "r²SCAN": -0.002, "PBEsol": 0.0, "PBEsol on the mesh": 0.0}, "spin_in_its_sphere_in_HSE06": {"s": -0.001, "p": -0.001}, "isotropic_a_MHz": {"HSE06": 1.18, "DD-PBE0": 1.36, "r²SCAN": 1.19, "PBEsol": 1.71, "PBEsol on the mesh": 1.69}, "axial_b_MHz": {"HSE06": 0.03, "DD-PBE0": 0.0, "r²SCAN": 0.01, "PBEsol": -0.01, "PBEsol on the mesh": -0.01}, "principal_values_in_HSE06_MHz": [1.23, 1.15, 1.15]}], "agreement_between_methods": {"about": "Each is against HSE06. The overlap is 1 − Σ|s − s′|/Σ(|s| + |s′|) over all atoms, and is 1 where their spins are the same. The counts and the mean are over the shells above that have a principal value of 5 MHz or more in HSE06, and the mean is of the changes' sizes, in the principal value whose axis lies nearest to that of HSE06's largest.", "DD-PBE0": {"overlap_of_the_atoms'_spins": 0.91, "shells_with_the_same_sign_of_a": "2 of 2", "same_strongest_shell": true, "mean_change_in_the_largest_principal_value_percent": 10}, "r²SCAN": {"overlap_of_the_atoms'_spins": 0.95, "shells_with_the_same_sign_of_a": "2 of 2", "same_strongest_shell": true, "mean_change_in_the_largest_principal_value_percent": 19}, "PBEsol": {"overlap_of_the_atoms'_spins": 0.81, "shells_with_the_same_sign_of_a": "2 of 2", "same_strongest_shell": true, "mean_change_in_the_largest_principal_value_percent": 13}}, "host_crystal": {"space_group": "Fd-3m", "primitive_cell_Å": ["0.0000 2.8289 -2.8289", "-2.8285 -2.8288 0.0000", "0.0000 2.8289 2.8289"], "supercell_matrix": [[3, 6, 3], [3, 0, 3], [3, 0, -3]], "nearest_image_Å": 17}, "run_times": ["a rough start in PBEsol or PBEsol+U, an HSE06 relaxation, and the couplings in HSE06 and then in the three other methods, and in PBEsol on a mesh, in VASP (217 atoms): 31,915 s on 32 vCPUs (Intel Xeon)."]}